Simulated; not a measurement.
{"formula": "SrCa3S4", "space_group": "Cmmm", "property": "Seebeck coefficient against doping and temperature", "of": {"carriers": "holes"}, "method": {"name": "Boltzmann equation at a constant relaxation time, on HSE06's bands with spin–orbit coupling, as our own script fitted them to its levels and r²SCAN's", "program": "The DFT code and BoltzTraP2 26.3.1", "known_error": "In our only tests with gaps over 1 eV in r²SCAN, on three oxides and TiCoSb, whose gaps reach 2.2 eV, it fell short of all 14 measured coefficients, typically by a third."}, "notes": ["BoltzTraP2 interpolated the bands from 233 k-points that symmetry leaves distinct, and misses further points near the edges by about 1 meV.", "Each mass is that of one parabolic band with as many holes and the same conductivity or Seebeck coefficient.", "The values without an axis are for grains of all orientations side by side.", "While one sign of carrier conducts, the coefficient depends on how the relaxation time changes with energy, and not on its length. The second set of values has scattering in proportion to the density of states, which in doped crystals missed measurements by more, nearly always falling short, and sometimes had the wrong sign.", "Doping only moves the Fermi level in the static crystal's bands, which is crude at 10²¹ per cm³. Phonon drag and polarons are left out, and whether the crystal can be so doped or so heated isn't calculated.", "The remaining notes are on the crystal's structure and ground state.", "The gap in r²SCAN is typically 20 to 30% too narrow, by our tests."], "caution": "Some of these results are doubtful; see the notes after them.", "structure": {"cell": {"a": 8.187, "b": 11.575, "c": 4.09}, "sites": [["Sr", "2a", 0, 0, 0], ["Ca", "2b", 0.5, 0, 0], ["Ca", "4f", 0.25, 0.25, 0.5], ["S", "4h", 0.259, 0, 0.5], ["S", "4i", 0, 0.2545, 0]], "relaxed_in": "r²SCAN", "starting_structure": "a calculated one from the Alexandria database"}, "values": {"net_doping_per_cm3": [1e+18, 1e+19, 1e+20, 1e+21], "seebeck_coefficient_microvolt_per_K": {"300 K": [522, 327, 154, 57], "600 K": [639, 441, 253, 107], "900 K": [706, 508, 315, 145]}, "seebeck_coefficient_with_scattering_by_density_of_states_microvolt_per_K": {"300 K": [452, 258, 94, 28], "600 K": [558, 361, 177, 58], "900 K": [624, 426, 235, 85]}, "seebeck_coefficient_by_axis_microvolt_per_K": {"a": {"300 K": [521, 325, 153, 58], "600 K": [638, 441, 253, 110], "900 K": [707, 509, 316, 146]}, "b": {"300 K": [523, 328, 154, 57], "600 K": [639, 442, 254, 107], "900 K": [706, 508, 314, 144]}, "c": {"300 K": [522, 327, 155, 56], "600 K": [638, 441, 253, 105], "900 K": [706, 508, 315, 146]}}, "conductivity_over_relaxation_time_1e18_per_ohm_m_s": {"300 K": [0.032, 0.32, 3.0, 26], "600 K": [0.029, 0.29, 2.8, 26], "900 K": [0.027, 0.27, 2.7, 25]}, "conductivity_over_relaxation_time_by_axis_1e18_per_ohm_m_s": {"a": {"300 K": [0.033, 0.33, 3.0, 26], "600 K": [0.029, 0.29, 2.9, 26], "900 K": [0.027, 0.27, 2.7, 25]}, "b": {"300 K": [0.031, 0.31, 2.9, 26], "600 K": [0.028, 0.28, 2.8, 26], "900 K": [0.027, 0.27, 2.6, 24]}, "c": {"300 K": [0.032, 0.32, 3.0, 26], "600 K": [0.029, 0.29, 2.8, 26], "900 K": [0.027, 0.27, 2.7, 25]}}, "fermi_level_below_the_valence_band_top_eV": {"300 K": [-0.09, -0.03, 0.05, 0.22], "600 K": [-0.24, -0.12, 0.01, 0.21], "900 K": [-0.42, -0.24, -0.06, 0.18]}, "conductivity_mass_in_electron_masses": {"300 K": [0.88, 0.88, 0.94, 1.1], "600 K": [0.98, 0.98, 1.0, 1.1], "900 K": [1.0, 1.0, 1.1, 1.1]}, "seebeck_mass_in_electron_masses": {"300 K": [1.2, 1.3, 1.4, 1.9], "600 K": [1.5, 1.5, 1.6, 2.0], "900 K": [1.7, 1.7, 1.8, 1.9]}, "highest_power_factor_over_relaxation_time_1e10_W_per_m_K2_s": {"300 K": 8.9, "600 K": 30, "900 K": 52}, "doping_at_that_power_factor_per_cm3": {"300 K": 6e+20, "600 K": 1e+21, "900 K": 1e+21}, "seebeck_coefficient_at_that_power_factor_microvolt_per_K": {"300 K": 75, "600 K": 107, "900 K": 145}, "with_a_coefficient_of_at_least_100_microvolt_per_K": {"highest_power_factor_over_relaxation_time_1e10_W_per_m_K2_s": {"300 K": 8.4}, "doping_at_that_power_factor_per_cm3": {"300 K": 3e+20}, "seebeck_coefficient_at_that_power_factor_microvolt_per_K": {"300 K": 101}}, "gap_of_these_bands_eV": 3.37}, "ground_state": {"method": "r²SCAN", "program": "dft", "energy_above_hull_meV_per_atom": 15, "magnetic_order": "none"}, "notes_on_the_results": {"notes": ["The bands are r²SCAN's, corrected by a fit to HSE06's own levels at 44 k-points. Near the edges the fit misses a point that is left out of it by about 1 meV, on average.", "The bands have a gap of 3.37 eV, against a gap of 2.78 eV in r²SCAN with spin–orbit coupling.", "Within 0.3 eV of their top, the valence bands have maxima at Γ (one valley, shared by 2 bands) and at Γ (one valley, 0.11 eV lower).", "The highest power factor is sought among the dopings of 10¹⁷ to 10²¹ per cm³ that give the coefficient the carriers' own sign, and leave the Fermi level within 0.5 eV of the gap. At 600 and 900 K it is still rising at one of those limits. At 300 K its coefficient is under 100 μV/K in size, so the carriers' own conduction of heat would leave a poor thermoelectric."]}, "run_times": {"this_property": ["r²SCAN+SOC single point with band energies, 4 runs (8 atoms, 54 k-points): from 10 s (bands at 12 k-points) to 36 s (bands at 108 k-points) on 16 vCPUs (Intel Xeon), summing to 89 s.", "Gaussian-process model of a hybrid's correction to the bands, 3 runs: 1 to 2 s each on 4 vCPUs (Intel Xeon), summing to 4 s.", "HSE06+SOC single point with band energies, 2 runs (8 atoms, 45 k-points, light settings): 74 s (bands at 18 k-points) and 86 s (bands at 14 k-points) on 16 vCPUs (Intel Xeon).", "BoltzTraP2, band interpolation and Boltzmann transport (8 atoms, 10 bands, 233 irreducible k-points): 5 s on 4 vCPUs (Intel Xeon).", "BoltzTraP2, band interpolation and search for valleys (8 atoms, 10 bands, 233 irreducible k-points): 3 s on 4 vCPUs (Intel Xeon).", "Together these used 67 vCPU-minutes."]}}